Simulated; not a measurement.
{"formula": "Sm3CuGeS7", "space_group": "P6_3", "property": "band gap", "method": {"name": "HSE06, without phonons or spin–orbit coupling", "program": "our DFT code", "known_error": "In our tests on 80 compounds of Cu or Ag, HSE06 missed the measured gap by 0.35 eV on average, and was usually too narrow."}, "notes": ["HSE06's band edges were sought on its k-mesh, at points where the ground state's bands lie at or near their edges, and where its own levels pointed to a narrower gap. So a place that symmetry doesn't fix is usually taken from those bands, and is only rough.", "Real 4f levels can lie within the gap, and absorb light below it.", "Coordinates of k are in the reciprocal axes of the conventional cell.", "The remaining notes are on the crystal's structure and ground state.", "Sm is calculated as trivalent, with its 4f electrons held in the core, so their moment and levels are left out. Its PAW file is pslibrary's, regenerated with an added f projector that was set by agreement with VASP.", "Sm's empty 4f level may really lie below the conduction band, and narrow the gap."], "structure": {"cell": {"a": 10.057, "c": 5.826}, "sites": [["Sm", "6c", 0.1294, 0.3569, 0], ["Cu", "2a", 0, 0, 0.0389], ["Ge", "2b", "1/3", "2/3", 0.4167], ["S", "2b", "1/3", "2/3", 0.7912], ["S", "6c", 0.0933, 0.2539, 0.5257], ["S", "6c", 0.1026, 0.582, 0.2616]], "relaxed_in": "r²SCAN", "starting_structure": "a calculated one from the Materials Project"}, "values": {"band_gap_eV": 2.66, "gap_type": "indirect", "valence_top_at": "near k = (0, 0, 0.25)", "conduction_bottom_at": "K", "least_direct_gap_eV": 2.9, "least_direct_gap_at": "near k = (0.33, 0.25, 0)"}, "measured": ["Measured: band gap 2.29 eV (hexagonal, approximate)."], "ground_state": {"method": "r²SCAN", "program": "our DFT code", "energy_above_hull_meV_per_atom": 0, "band_gap_eV": 1.99, "magnetic_order_without_4f_moments": "none"}, "run_times": {"this_property": ["Our DFT code, HSE06 single point with band energies (24 atoms, 36 k-points, bands at 6 k-points): 8.4 min on 16 vCPUs (AMD EPYC)."]}}